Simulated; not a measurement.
{"series": "Ions by the loss of O from MOF, in the gas", "what_changes": "the central atom, M", "about": "These values are gathered from the members' own records, and the series may have further members that aren't given here. A pair of members is compared in the methods that have both. The methods disagree on it if two put it in opposite orders, each by more than any stated margin, and it's otherwise too close to tell if one is within that margin. Signs are counted likewise. A percentage is null where the mean size is within the margin. Agreement between methods doesn't show that they're right.", "quantities": [{"quantity": "the threshold at 0 K of dissociative attachment, with the electron on what is lost, in eV", "methods_and_checks": ["A threshold is the least energy that an electron has to bring for the parts at rest, with no barrier or resonance calculated, and a negative one means that the step gives out energy. Single points in PySCF, in a triple-zeta basis with diffuse functions (quadruple zeta for CCSD(T)), on ωB97X-D3(BJ) structures, with a shared spin–orbit shift and, unless the value is vertical, zero-point energy. A member may never have been made. Each ion has the lowest form that any start reached. Other isomers weren't searched for, and may lie lower. Thresholds of attachment aren't checked against measurements."], "members": [{"member": "e⁻ + ScOF → ScF + O⁻", "note": "In ωB97M-V, ScF is a mixture of spins (⟨S²⟩ is 0.35, against 0.00 for a pure singlet), and no energy is corrected for that.", "ωB97M-V": 5.1, "PBE0-D3(BJ)": 5.26, "r²SCAN-D4": 5.45, "B2GP-PLYP-D3(BJ)": 5.39, "CCSD(T)": 5.27}, {"member": "e⁻ + YOF → YF + O⁻", "ωB97M-V": 4.59, "PBE0-D3(BJ)": 4.86, "r²SCAN-D4": 5.22, "B2GP-PLYP-D3(BJ)": 4.77, "CCSD(T)": 4.64}, {"member": "e⁻ + LaOF → LaF + O⁻", "note": "In ωB97M-V, LaF is a mixture of spins (⟨S²⟩ is 0.21, against 0.00 for a pure singlet), and no energy is corrected for that.", "ωB97M-V": 5.79, "PBE0-D3(BJ)": 5.81, "r²SCAN-D4": 5.86, "B2GP-PLYP-D3(BJ)": 5.89, "CCSD(T)": 5.95}, {"member": "e⁻ + LuOF → LuF + O⁻", "ωB97M-V": 3.49, "PBE0-D3(BJ)": 3.73, "r²SCAN-D4": 4.17, "B2GP-PLYP-D3(BJ)": 3.69, "CCSD(T)": 3.61}, {"member": "e⁻ + TiOF → TiF + O⁻", "note": "ωB97M-V is 0.40 eV from CCSD(T) for this value, so the main value is unsure. In r²SCAN-D4, TiOF slid away from the electronic state that it started in.", "ωB97M-V": 5.23, "PBE0-D3(BJ)": 5.19, "r²SCAN-D4": 5.44, "B2GP-PLYP-D3(BJ)": 5.57, "CCSD(T)": 5.64}, {"member": "e⁻ + ZrOF → ZrF + O⁻", "note": "The methods disagree on the spin of ZrF: the quartet is lower in PBE0-D3(BJ) and r²SCAN-D4, by up to 0.18 eV. The relaxed ZrF is taken as the doublet in every method. In the reference determinant of B2GP-PLYP-D3(BJ), ZrF is a mixture of spins (⟨S²⟩ is 0.92, against 0.75 for a pure doublet), which makes B2GP-PLYP-D3(BJ) less sure.", "ωB97M-V": 6.05, "PBE0-D3(BJ)": 6.38, "r²SCAN-D4": 6.38, "B2GP-PLYP-D3(BJ)": 6.47, "CCSD(T)": 6.26}, {"member": "e⁻ + HfOF → HfF + O⁻", "ωB97M-V": 5.58, "PBE0-D3(BJ)": 5.93, "r²SCAN-D4": 6.17, "B2GP-PLYP-D3(BJ)": 6.02, "CCSD(T)": 5.81}, {"member": "e⁻ + VOF → VF + O⁻", "note": "ωB97M-V is 0.46 eV from CCSD(T) for this value, so the main value is unsure. CCSD(T) is unsure, since its triples move it by 0.71 eV for this value.", "ωB97M-V": 4.81, "PBE0-D3(BJ)": 4.78, "r²SCAN-D4": 4.96, "B2GP-PLYP-D3(BJ)": 5.25, "CCSD(T)": 5.28}, {"member": "e⁻ + NbOF → NbF + O⁻", "ωB97M-V": 5.88, "PBE0-D3(BJ)": 5.89, "r²SCAN-D4": 6.05, "B2GP-PLYP-D3(BJ)": 6.32, "CCSD(T)": 6.23}, {"member": "e⁻ + TaOF → TaF + O⁻", "note": "In ωB97M-V, TaOF is a mixture of spins (⟨S²⟩ is 0.41, against 0.00 for a pure singlet), and no energy is corrected for that. In the reference determinant of CCSD(T), TaF is a mixture of spins (⟨S²⟩ is 2.16, against 2.00 for a pure triplet), which makes CCSD(T) and B2GP-PLYP-D3(BJ) less sure.", "ωB97M-V": 6.2, "PBE0-D3(BJ)": 6.46, "r²SCAN-D4": 6.8, "B2GP-PLYP-D3(BJ)": 6.64, "CCSD(T)": 6.43}, {"member": "e⁻ + CrOF → CrF + O⁻", "note": "ωB97M-V is 0.62 eV from CCSD(T) for this value, so the main value is unsure. CCSD(T) is unsure, since its triples move it by 0.80 eV for this value. Its own record has more doubts.", "ωB97M-V": 3.37, "PBE0-D3(BJ)": 3.43, "r²SCAN-D4": 3.89, "B2GP-PLYP-D3(BJ)": 3.48, "CCSD(T)": 3.98}, {"member": "e⁻ + MoOF → MoF + O⁻", "note": "ωB97M-V is 0.38 eV from CCSD(T) for this value, so the main value is unsure.", "ωB97M-V": 4.85, "PBE0-D3(BJ)": 4.86, "r²SCAN-D4": 5.03, "B2GP-PLYP-D3(BJ)": 5.29, "CCSD(T)": 5.23}, {"member": "e⁻ + WOF → WF + O⁻", "ωB97M-V": 6.16, "PBE0-D3(BJ)": 6.17, "r²SCAN-D4": 6.34, "B2GP-PLYP-D3(BJ)": 6.58, "CCSD(T)": 6.4}, {"member": "e⁻ + MnOF → MnF + O⁻", "note": "In ωB97M-V, MnOF is a mixture of spins (⟨S²⟩ is 6.76, against 6.00 for a pure quintet), and no energy is corrected for that.", "ωB97M-V": 2.56, "PBE0-D3(BJ)": 2.59, "r²SCAN-D4": 2.79, "B2GP-PLYP-D3(BJ)": 2.41, "CCSD(T)": 2.57}, {"member": "e⁻ + ReOF → ReF + O⁻", "note": "The methods disagree on the spin of ReF: the septet is lower in r²SCAN-D4, by up to 0.07 eV. The relaxed ReF is taken as the quintet in every method.", "ωB97M-V": 4.98, "PBE0-D3(BJ)": 5.26, "r²SCAN-D4": 5.67, "B2GP-PLYP-D3(BJ)": 5.44, "CCSD(T)": 5.24}, {"member": "e⁻ + FeOF → FeF + O⁻", "note": "ωB97M-V is 0.45 eV from CCSD(T) for this value, so the main value is unsure. The quartet of FeOF lies too close to its sextet to be sure of its spin. Its own record has more doubts.", "ωB97M-V": 2.77, "PBE0-D3(BJ)": 2.9, "r²SCAN-D4": 3.41, "B2GP-PLYP-D3(BJ)": 3.04, "CCSD(T)": 3.22}, {"member": "e⁻ + RuOF → RuF + O⁻", "note": "The methods disagree on the spin of RuOF: the quartet is lower in r²SCAN-D4, by up to 0.03 eV. The relaxed RuOF is taken as the doublet in every method. ωB97M-V is 0.59 eV from CCSD(T) for this value, so the main value is unsure. Its own record has more doubts.", "ωB97M-V": 3.43, "PBE0-D3(BJ)": 3.52, "r²SCAN-D4": 3.87, "B2GP-PLYP-D3(BJ)": 3.98, "CCSD(T)": 4.02}, {"member": "e⁻ + OsOF → OsF + O⁻", "note": "The spin–orbit shift, which is only rough for a transition metal's ions, is 0.59 eV for this value.", "ωB97M-V": 4.42, "PBE0-D3(BJ)": 4.48, "r²SCAN-D4": 4.46, "B2GP-PLYP-D3(BJ)": 4.84, "CCSD(T)": 4.66}, {"member": "e⁻ + CoOF → CoF + O⁻", "note": "The methods disagree on the spin of CoF: the quintet is lower in B2GP-PLYP-D3(BJ), by up to 0.10 eV. The relaxed CoF is taken as the triplet in every method. ωB97M-V is 0.70 eV from CCSD(T) for this value, so the main value is unsure. Its own record has more doubts.", "ωB97M-V": 2.65, "PBE0-D3(BJ)": 3.02, "r²SCAN-D4": 3.52, "B2GP-PLYP-D3(BJ)": 3.4, "CCSD(T)": 3.35}, {"member": "e⁻ + RhOF → RhF + O⁻", "note": "ωB97M-V is 0.43 eV from CCSD(T) for this value, so the main value is unsure. In r²SCAN-D4, RhF slid away from the electronic state that it started in.", "ωB97M-V": 2.47, "PBE0-D3(BJ)": 2.75, "r²SCAN-D4": 3.04, "B2GP-PLYP-D3(BJ)": 2.96, "CCSD(T)": 2.9}, {"member": "e⁻ + IrOF → IrF + O⁻", "note": "ωB97M-V is 0.70 eV from CCSD(T) for this value, so the main value is unsure. CCSD(T) is unsure, since its triples move it by 0.63 eV for this value. Its own record has more doubts.", "ωB97M-V": 4.03, "PBE0-D3(BJ)": 4.26, "r²SCAN-D4": 4.56, "B2GP-PLYP-D3(BJ)": 4.78, "CCSD(T)": 4.73}, {"member": "e⁻ + NiOF → NiF + O⁻", "note": "ωB97M-V is 0.57 eV from CCSD(T) for this value, so the main value is unsure. In r²SCAN-D4, NiF slid away from the electronic state that it started in.", "ωB97M-V": 2.2, "PBE0-D3(BJ)": 2.61, "r²SCAN-D4": 3.13, "B2GP-PLYP-D3(BJ)": 2.56, "CCSD(T)": 2.77}, {"member": "e⁻ + PdOF → PdF + O⁻", "note": "ωB97M-V is 0.46 eV from CCSD(T) for this value, so the main value is unsure.", "ωB97M-V": 1.04, "PBE0-D3(BJ)": 1.49, "r²SCAN-D4": 2.06, "B2GP-PLYP-D3(BJ)": 1.35, "CCSD(T)": 1.5}, {"member": "e⁻ + PtOF → PtF + O⁻", "note": "The methods disagree on the spin of PtOF: the doublet is lower in r²SCAN-D4, by up to 0.22 eV. The relaxed PtOF is taken as the quartet in every method.", "ωB97M-V": 2.63, "PBE0-D3(BJ)": 3.02, "r²SCAN-D4": 3.43, "B2GP-PLYP-D3(BJ)": 2.96, "CCSD(T)": 2.96}, {"member": "e⁻ + BOF → BF + O⁻", "ωB97M-V": 5.89, "PBE0-D3(BJ)": 6.09, "r²SCAN-D4": 6.12, "B2GP-PLYP-D3(BJ)": 6.08, "CCSD(T)": 5.89}, {"member": "e⁻ + AlOF → AlF + O⁻", "ωB97M-V": 2.5, "PBE0-D3(BJ)": 2.59, "r²SCAN-D4": 2.85, "B2GP-PLYP-D3(BJ)": 2.82, "CCSD(T)": 2.75}, {"member": "e⁻ + GaOF → GaF + O⁻", "ωB97M-V": 1.16, "PBE0-D3(BJ)": 1.33, "r²SCAN-D4": 1.51, "B2GP-PLYP-D3(BJ)": 1.52, "CCSD(T)": 1.5}, {"member": "e⁻ + InOF → InF + O⁻", "ωB97M-V": 0.41, "PBE0-D3(BJ)": 0.53, "r²SCAN-D4": 0.71, "B2GP-PLYP-D3(BJ)": 0.61, "CCSD(T)": 0.64}, {"member": "e⁻ + FCO → CF + O⁻", "ωB97M-V": 5.39, "PBE0-D3(BJ)": 5.61, "r²SCAN-D4": 5.63, "B2GP-PLYP-D3(BJ)": 5.48, "CCSD(T)": 5.41}, {"member": "e⁻ + SiOF → SiF + O⁻", "ωB97M-V": 4.13, "PBE0-D3(BJ)": 4.18, "r²SCAN-D4": 4.41, "B2GP-PLYP-D3(BJ)": 4.27, "CCSD(T)": 4.23}, {"member": "e⁻ + GeOF → GeF + O⁻", "ωB97M-V": 2.47, "PBE0-D3(BJ)": 2.61, "r²SCAN-D4": 2.78, "B2GP-PLYP-D3(BJ)": 2.45, "CCSD(T)": 2.64}, {"member": "e⁻ + SnOF → SnF + O⁻", "ωB97M-V": 1.96, "PBE0-D3(BJ)": 2.04, "r²SCAN-D4": 2.13, "B2GP-PLYP-D3(BJ)": 1.98, "CCSD(T)": 2.01}, {"member": "e⁻ + PbOF → PbF + O⁻", "ωB97M-V": 1.22, "PBE0-D3(BJ)": 1.33, "r²SCAN-D4": 1.41, "B2GP-PLYP-D3(BJ)": 1.26, "CCSD(T)": 1.28}, {"member": "e⁻ + FNO → NF + O⁻", "ωB97M-V": 4.31, "PBE0-D3(BJ)": 4.24, "r²SCAN-D4": 4.26, "B2GP-PLYP-D3(BJ)": 4.24, "CCSD(T)": 4.34}, {"member": "e⁻ + POF → PF + O⁻", "ωB97M-V": 5.68, "PBE0-D3(BJ)": 5.4, "r²SCAN-D4": 5.42, "B2GP-PLYP-D3(BJ)": 5.55, "CCSD(T)": 5.62}, {"member": "e⁻ + AsOF → AsF + O⁻", "ωB97M-V": 4.0, "PBE0-D3(BJ)": 3.94, "r²SCAN-D4": 4.04, "B2GP-PLYP-D3(BJ)": 4.14, "CCSD(T)": 4.18}, {"member": "e⁻ + SbOF → SbF + O⁻", "ωB97M-V": 3.12, "PBE0-D3(BJ)": 3.13, "r²SCAN-D4": 3.25, "B2GP-PLYP-D3(BJ)": 3.38, "CCSD(T)": 3.39}, {"member": "e⁻ + BiOF → BiF + O⁻", "ωB97M-V": 1.99, "PBE0-D3(BJ)": 2.06, "r²SCAN-D4": 2.18, "B2GP-PLYP-D3(BJ)": 2.35, "CCSD(T)": 2.31}, {"member": "e⁻ + SOF → SF + O⁻", "ωB97M-V": 3.9, "PBE0-D3(BJ)": 4.02, "r²SCAN-D4": 4.12, "B2GP-PLYP-D3(BJ)": 3.91, "CCSD(T)": 3.9}, {"member": "e⁻ + SeOF → SeF + O⁻", "ωB97M-V": 2.79, "PBE0-D3(BJ)": 2.98, "r²SCAN-D4": 3.13, "B2GP-PLYP-D3(BJ)": 2.92, "CCSD(T)": 2.94}, {"member": "e⁻ + TeOF → TeF + O⁻", "ωB97M-V": 2.29, "PBE0-D3(BJ)": 2.49, "r²SCAN-D4": 2.66, "B2GP-PLYP-D3(BJ)": 2.48, "CCSD(T)": 2.54}, {"member": "e⁻ + ClOF → ClF + O⁻", "ωB97M-V": 0.2, "PBE0-D3(BJ)": 0.42, "r²SCAN-D4": 0.55, "B2GP-PLYP-D3(BJ)": 0.24, "CCSD(T)": 0.22}], "agreement": {"margin": 0.05, "all methods": {"on_each_member's_sign": {"agree": 42, "disagree": 0}, "on_each_pair's_order": {"agree": 790, "disagree": 46, "too_close_to_tell": 25}}, "PBE0-D3(BJ) against ωB97M-V": {"on_each_member's_sign": {"agree": 42, "disagree": 0}, "on_each_pair's_order": {"agree": 824, "disagree": 15, "too_close_to_tell": 22}, "mean_difference": 0.142, "mean_absolute_difference_as_percent_of_the_mean_size": 4.5, "mean_absolute_difference_in_changes_between_members_as_percent_of_their_mean_size": 8.8}, "r²SCAN-D4 against ωB97M-V": {"on_each_member's_sign": {"agree": 42, "disagree": 0}, "on_each_pair's_order": {"agree": 808, "disagree": 31, "too_close_to_tell": 22}, "mean_difference": 0.361, "mean_absolute_difference_as_percent_of_the_mean_size": 10.3, "mean_absolute_difference_in_changes_between_members_as_percent_of_their_mean_size": 15.6}, "B2GP-PLYP-D3(BJ) against ωB97M-V": {"on_each_member's_sign": {"agree": 42, "disagree": 0}, "on_each_pair's_order": {"agree": 822, "disagree": 18, "too_close_to_tell": 21}, "mean_difference": 0.264, "mean_absolute_difference_as_percent_of_the_mean_size": 7.7, "mean_absolute_difference_in_changes_between_members_as_percent_of_their_mean_size": 12.3}, "CCSD(T) against ωB97M-V": {"on_each_member's_sign": {"agree": 42, "disagree": 0}, "on_each_pair's_order": {"agree": 814, "disagree": 21, "too_close_to_tell": 26}, "mean_difference": 0.256, "mean_absolute_difference_as_percent_of_the_mean_size": 7.1, "mean_absolute_difference_in_changes_between_members_as_percent_of_their_mean_size": 11.6}}}, {"quantity": "the threshold at 0 K of dissociative ionisation, in eV", "methods_and_checks": ["A threshold is the least energy that an electron has to bring for the parts at rest, with no barrier or resonance calculated, and a negative one means that the step gives out energy. Single points in PySCF, in a triple-zeta basis with diffuse functions (quadruple zeta for CCSD(T)), on ωB97X-D3(BJ) structures, with a shared spin–orbit shift and, unless the value is vertical, zero-point energy. A member may never have been made. Each ion has the lowest form that any start reached. Other isomers weren't searched for, and may lie lower. The check that follows covers only the members that are marked as within it. On 16 measured thresholds of dissociative ionisation (of halomethanes, three hydrides and three carbonyls), ωB97M-V is off by a mean of 0.25 eV (2.1%), which passes the limit of 3% that was set beforehand, as do its trends."], "members": [{"member": "e⁻ + ScOF → ScF⁺ + O + 2 e⁻", "note": "ωB97M-V is 0.41 eV from CCSD(T) for this value, so the main value is unsure. CCSD(T) is unsure, since its triples move it by 0.63 eV for this value.", "ωB97M-V": 13.03, "PBE0-D3(BJ)": 13.05, "r²SCAN-D4": 13.41, "B2GP-PLYP-D3(BJ)": 13.33, "CCSD(T)": 13.43}, {"member": "e⁻ + YOF → YF⁺ + O + 2 e⁻", "ωB97M-V": 12.71, "PBE0-D3(BJ)": 12.7, "r²SCAN-D4": 12.9, "B2GP-PLYP-D3(BJ)": 12.72, "CCSD(T)": 12.73}, {"member": "e⁻ + LaOF → LaF⁺ + O + 2 e⁻", "ωB97M-V": 12.77, "PBE0-D3(BJ)": 12.73, "r²SCAN-D4": 12.93, "B2GP-PLYP-D3(BJ)": 12.88, "CCSD(T)": 12.98}, {"member": "e⁻ + LuOF → LuF⁺ + O + 2 e⁻", "ωB97M-V": 12.23, "PBE0-D3(BJ)": 12.13, "r²SCAN-D4": 12.55, "B2GP-PLYP-D3(BJ)": 12.14, "CCSD(T)": 12.14}, {"member": "e⁻ + TiOF → TiF⁺ + O + 2 e⁻", "note": "ωB97M-V is 0.43 eV from CCSD(T) for this value, so the main value is unsure. CCSD(T) is unsure, since its triples move it by 0.76 eV for this value. Its own record has more doubts.", "ωB97M-V": 13.53, "PBE0-D3(BJ)": 13.55, "r²SCAN-D4": 14.06, "B2GP-PLYP-D3(BJ)": 13.84, "CCSD(T)": 13.95}, {"member": "e⁻ + ZrOF → ZrF⁺ + O + 2 e⁻", "ωB97M-V": 14.29, "PBE0-D3(BJ)": 14.3, "r²SCAN-D4": 14.52, "B2GP-PLYP-D3(BJ)": 14.54, "CCSD(T)": 14.55}, {"member": "e⁻ + HfOF → HfF⁺ + O + 2 e⁻", "note": "In ωB97M-V, HfF⁺ is a mixture of spins (⟨S²⟩ is 0.38, against 0.00 for a pure singlet), and no energy is corrected for that.", "ωB97M-V": 14.19, "PBE0-D3(BJ)": 14.41, "r²SCAN-D4": 14.67, "B2GP-PLYP-D3(BJ)": 14.54, "CCSD(T)": 14.42}, {"member": "e⁻ + VOF → VF⁺ + O + 2 e⁻", "note": "ωB97M-V is 0.44 eV from CCSD(T) for this value, so the main value is unsure. CCSD(T) is unsure, since its triples move it by 0.89 eV for this value.", "ωB97M-V": 13.6, "PBE0-D3(BJ)": 13.63, "r²SCAN-D4": 14.06, "B2GP-PLYP-D3(BJ)": 13.93, "CCSD(T)": 14.04}, {"member": "e⁻ + NbOF → NbF⁺ + O + 2 e⁻", "note": "ωB97M-V is 0.45 eV from CCSD(T) for this value, so the main value is unsure. CCSD(T) is unsure, since its triples move it by 0.68 eV for this value. Its own record has more doubts.", "ωB97M-V": 14.56, "PBE0-D3(BJ)": 14.64, "r²SCAN-D4": 14.95, "B2GP-PLYP-D3(BJ)": 14.98, "CCSD(T)": 15.01}, {"member": "e⁻ + TaOF → TaF⁺ + O + 2 e⁻", "note": "CCSD(T) is unsure, since its triples move it by 0.63 eV for this value. In ωB97M-V, TaOF is a mixture of spins (⟨S²⟩ is 0.41, against 0.00 for a pure singlet), and no energy is corrected for that.", "ωB97M-V": 15.41, "PBE0-D3(BJ)": 15.27, "r²SCAN-D4": 15.61, "B2GP-PLYP-D3(BJ)": 15.59, "CCSD(T)": 15.54}, {"member": "e⁻ + CrOF → CrF⁺ + O + 2 e⁻", "note": "ωB97M-V is 0.55 eV from CCSD(T) for this value, so the main value is unsure. CCSD(T) is unsure, since its triples move it by 1.00 eV for this value. Its own record has more doubts.", "ωB97M-V": 12.82, "PBE0-D3(BJ)": 12.96, "r²SCAN-D4": 13.73, "B2GP-PLYP-D3(BJ)": 12.78, "CCSD(T)": 13.37}, {"member": "e⁻ + MoOF → MoF⁺ + O + 2 e⁻", "note": "ωB97M-V is 0.45 eV from CCSD(T) for this value, so the main value is unsure. CCSD(T) is unsure, since its triples move it by 0.75 eV for this value.", "ωB97M-V": 14.18, "PBE0-D3(BJ)": 14.27, "r²SCAN-D4": 14.78, "B2GP-PLYP-D3(BJ)": 14.57, "CCSD(T)": 14.63}, {"member": "e⁻ + WOF → WF⁺ + O + 2 e⁻", "ωB97M-V": 15.6, "PBE0-D3(BJ)": 15.62, "r²SCAN-D4": 15.92, "B2GP-PLYP-D3(BJ)": 15.89, "CCSD(T)": 15.8}, {"member": "e⁻ + MnOF → MnF⁺ + O + 2 e⁻", "note": "In ωB97M-V, MnOF is a mixture of spins (⟨S²⟩ is 6.76, against 6.00 for a pure quintet), and no energy is corrected for that.", "ωB97M-V": 11.96, "PBE0-D3(BJ)": 12.01, "r²SCAN-D4": 12.41, "B2GP-PLYP-D3(BJ)": 11.78, "CCSD(T)": 12.02}, {"member": "e⁻ + ReOF → ReF⁺ + O + 2 e⁻", "note": "CCSD(T) is unsure, since its triples move it by 0.77 eV for this value.", "ωB97M-V": 14.88, "PBE0-D3(BJ)": 14.68, "r²SCAN-D4": 15.12, "B2GP-PLYP-D3(BJ)": 15.1, "CCSD(T)": 14.87}, {"member": "e⁻ + FeOF → FeF⁺ + O + 2 e⁻", "note": "ωB97M-V is 0.56 eV from CCSD(T) for this value, so the main value is unsure. CCSD(T) is unsure, since its triples move it by 0.68 eV for this value. Its own record has more doubts.", "ωB97M-V": 12.31, "PBE0-D3(BJ)": 12.53, "r²SCAN-D4": 13.21, "B2GP-PLYP-D3(BJ)": 12.64, "CCSD(T)": 12.87}, {"member": "e⁻ + RuOF → RuF⁺ + O + 2 e⁻", "note": "The methods disagree on the spin of RuOF: the quartet is lower in r²SCAN-D4, by up to 0.03 eV. The relaxed RuOF is taken as the doublet in every method. CCSD(T) is unsure, since its triples move it by 0.99 eV for this value. Its own record has more doubts.", "ωB97M-V": 13.21, "PBE0-D3(BJ)": 13.1, "r²SCAN-D4": 13.52, "B2GP-PLYP-D3(BJ)": 13.56, "CCSD(T)": 13.55}, {"member": "e⁻ + OsOF → OsF⁺ + O + 2 e⁻", "note": "CCSD(T) is unsure, since its triples move it by 0.80 eV for this value.", "ωB97M-V": 14.81, "PBE0-D3(BJ)": 14.66, "r²SCAN-D4": 14.92, "B2GP-PLYP-D3(BJ)": 15.12, "CCSD(T)": 14.96}, {"member": "e⁻ + CoOF → CoF⁺ + O + 2 e⁻", "note": "ωB97M-V is 0.48 eV from CCSD(T) for this value, so the main value is unsure. CCSD(T) is unsure, since its triples move it by 0.74 eV for this value.", "ωB97M-V": 12.82, "PBE0-D3(BJ)": 13.01, "r²SCAN-D4": 13.81, "B2GP-PLYP-D3(BJ)": 13.25, "CCSD(T)": 13.3}, {"member": "e⁻ + RhOF → RhF⁺ + O + 2 e⁻", "note": "CCSD(T) is unsure, since its triples move it by 0.66 eV for this value.", "ωB97M-V": 13.1, "PBE0-D3(BJ)": 13.18, "r²SCAN-D4": 13.54, "B2GP-PLYP-D3(BJ)": 13.5, "CCSD(T)": 13.4}, {"member": "e⁻ + IrOF → IrF⁺ + O + 2 e⁻", "note": "ωB97M-V is 0.66 eV from CCSD(T) for this value, so the main value is unsure. CCSD(T) is unsure, since its triples move it by 0.92 eV for this value. Its own record has more doubts.", "ωB97M-V": 14.84, "PBE0-D3(BJ)": 14.97, "r²SCAN-D4": 15.54, "B2GP-PLYP-D3(BJ)": 15.59, "CCSD(T)": 15.5}, {"member": "e⁻ + NiOF → NiF⁺ + O + 2 e⁻", "note": "ωB97M-V is 0.50 eV from CCSD(T) for this value, so the main value is unsure. CCSD(T) is unsure, since its triples move it by 0.77 eV for this value.", "ωB97M-V": 12.89, "PBE0-D3(BJ)": 13.08, "r²SCAN-D4": 13.78, "B2GP-PLYP-D3(BJ)": 13.54, "CCSD(T)": 13.39}, {"member": "e⁻ + PtOF → PtF⁺ + O + 2 e⁻", "note": "The methods disagree on the spin of PtOF: the doublet is lower in r²SCAN-D4, by up to 0.22 eV. The relaxed PtOF is taken as the quartet in every method. The singlet of PtF⁺ lies too close to its triplet to be sure of its spin.", "ωB97M-V": 13.96, "PBE0-D3(BJ)": 14.24, "r²SCAN-D4": 14.71, "B2GP-PLYP-D3(BJ)": 14.28, "CCSD(T)": 14.25}, {"member": "e⁻ + BOF → BF⁺ + O + 2 e⁻", "ωB97M-V": 18.44, "PBE0-D3(BJ)": 18.3, "r²SCAN-D4": 18.3, "B2GP-PLYP-D3(BJ)": 18.34, "CCSD(T)": 18.4}, {"member": "e⁻ + AlOF → AlF⁺ + O + 2 e⁻", "ωB97M-V": 13.73, "PBE0-D3(BJ)": 13.54, "r²SCAN-D4": 13.75, "B2GP-PLYP-D3(BJ)": 13.76, "CCSD(T)": 13.81}, {"member": "e⁻ + GaOF → GaF⁺ + O + 2 e⁻", "ωB97M-V": 13.25, "PBE0-D3(BJ)": 13.18, "r²SCAN-D4": 13.48, "B2GP-PLYP-D3(BJ)": 13.41, "CCSD(T)": 13.52}, {"member": "e⁻ + InOF → InF⁺ + O + 2 e⁻", "ωB97M-V": 11.89, "PBE0-D3(BJ)": 11.8, "r²SCAN-D4": 12.07, "B2GP-PLYP-D3(BJ)": 12.04, "CCSD(T)": 12.11}, {"member": "e⁻ + FCO → CF⁺ + O + 2 e⁻", "ωB97M-V": 15.96, "PBE0-D3(BJ)": 16.37, "r²SCAN-D4": 16.56, "B2GP-PLYP-D3(BJ)": 16.09, "CCSD(T)": 15.86}, {"member": "e⁻ + SiOF → SiF⁺ + O + 2 e⁻", "ωB97M-V": 12.76, "PBE0-D3(BJ)": 13.07, "r²SCAN-D4": 13.46, "B2GP-PLYP-D3(BJ)": 12.98, "CCSD(T)": 12.98}, {"member": "e⁻ + GeOF → GeF⁺ + O + 2 e⁻", "ωB97M-V": 11.37, "PBE0-D3(BJ)": 11.54, "r²SCAN-D4": 11.91, "B2GP-PLYP-D3(BJ)": 11.3, "CCSD(T)": 11.53}, {"member": "e⁻ + SnOF → SnF⁺ + O + 2 e⁻", "ωB97M-V": 10.66, "PBE0-D3(BJ)": 10.69, "r²SCAN-D4": 10.95, "B2GP-PLYP-D3(BJ)": 10.57, "CCSD(T)": 10.64}, {"member": "e⁻ + PbOF → PbF⁺ + O + 2 e⁻", "ωB97M-V": 10.22, "PBE0-D3(BJ)": 10.25, "r²SCAN-D4": 10.49, "B2GP-PLYP-D3(BJ)": 10.14, "CCSD(T)": 10.17}, {"member": "e⁻ + FNO → NF⁺ + O + 2 e⁻", "ωB97M-V": 17.97, "PBE0-D3(BJ)": 17.99, "r²SCAN-D4": 18.2, "B2GP-PLYP-D3(BJ)": 17.91, "CCSD(T)": 17.93}, {"member": "e⁻ + AsOF → AsF⁺ + O + 2 e⁻", "ωB97M-V": 14.7, "PBE0-D3(BJ)": 14.71, "r²SCAN-D4": 15.0, "B2GP-PLYP-D3(BJ)": 14.81, "CCSD(T)": 14.9}, {"member": "e⁻ + SbOF → SbF⁺ + O + 2 e⁻", "ωB97M-V": 13.16, "PBE0-D3(BJ)": 13.17, "r²SCAN-D4": 13.47, "B2GP-PLYP-D3(BJ)": 13.33, "CCSD(T)": 13.38}, {"member": "e⁻ + BiOF → BiF⁺ + O + 2 e⁻", "ωB97M-V": 11.81, "PBE0-D3(BJ)": 11.86, "r²SCAN-D4": 12.15, "B2GP-PLYP-D3(BJ)": 12.06, "CCSD(T)": 12.04}, {"member": "e⁻ + SOF → SF⁺ + O + 2 e⁻", "ωB97M-V": 15.52, "PBE0-D3(BJ)": 15.48, "r²SCAN-D4": 15.63, "B2GP-PLYP-D3(BJ)": 15.35, "CCSD(T)": 15.41}, {"member": "e⁻ + SeOF → SeF⁺ + O + 2 e⁻", "ωB97M-V": 14.06, "PBE0-D3(BJ)": 14.12, "r²SCAN-D4": 14.35, "B2GP-PLYP-D3(BJ)": 14.04, "CCSD(T)": 14.11}, {"member": "e⁻ + TeOF → TeF⁺ + O + 2 e⁻", "ωB97M-V": 12.94, "PBE0-D3(BJ)": 13.0, "r²SCAN-D4": 13.25, "B2GP-PLYP-D3(BJ)": 12.96, "CCSD(T)": 13.05}, {"member": "e⁻ + ClOF → ClF⁺ + O + 2 e⁻", "ωB97M-V": 14.18, "PBE0-D3(BJ)": 14.23, "r²SCAN-D4": 14.44, "B2GP-PLYP-D3(BJ)": 14.13, "CCSD(T)": 14.2}], "agreement": {"margin": 0.05, "all methods": {"on_each_member's_sign": {"agree": 40, "disagree": 0}, "on_each_pair's_order": {"agree": 702, "disagree": 47, "too_close_to_tell": 31}}, "PBE0-D3(BJ) against ωB97M-V": {"on_each_member's_sign": {"agree": 40, "disagree": 0}, "on_each_pair's_order": {"agree": 736, "disagree": 8, "too_close_to_tell": 36}, "mean_difference": 0.0425, "mean_absolute_difference_as_percent_of_the_mean_size": 0.8, "mean_absolute_difference_in_changes_between_members_as_percent_of_their_mean_size": 8.2}, "r²SCAN-D4 against ωB97M-V": {"on_each_member's_sign": {"agree": 40, "disagree": 0}, "on_each_pair's_order": {"agree": 719, "disagree": 32, "too_close_to_tell": 29}, "mean_difference": 0.395, "mean_absolute_difference_as_percent_of_the_mean_size": 2.9, "mean_absolute_difference_in_changes_between_members_as_percent_of_their_mean_size": 15.3}, "B2GP-PLYP-D3(BJ) against ωB97M-V": {"on_each_member's_sign": {"agree": 40, "disagree": 0}, "on_each_pair's_order": {"agree": 742, "disagree": 16, "too_close_to_tell": 22}, "mean_difference": 0.175, "mean_absolute_difference_as_percent_of_the_mean_size": 1.6, "mean_absolute_difference_in_changes_between_members_as_percent_of_their_mean_size": 13.4}, "CCSD(T) against ωB97M-V": {"on_each_member's_sign": {"agree": 40, "disagree": 0}, "on_each_pair's_order": {"agree": 739, "disagree": 13, "too_close_to_tell": 28}, "mean_difference": 0.21, "mean_absolute_difference_as_percent_of_the_mean_size": 1.7, "mean_absolute_difference_in_changes_between_members_as_percent_of_their_mean_size": 12.8}}}, {"quantity": "the threshold at 0 K of dissociative attachment, with the electron on what remains, in eV", "methods_and_checks": ["A threshold is the least energy that an electron has to bring for the parts at rest, with no barrier or resonance calculated, and a negative one means that the step gives out energy. Single points in PySCF, in a triple-zeta basis with diffuse functions (quadruple zeta for CCSD(T)), on ωB97X-D3(BJ) structures, with a shared spin–orbit shift and, unless the value is vertical, zero-point energy. A member may never have been made. Each ion has the lowest form that any start reached. Other isomers weren't searched for, and may lie lower. Thresholds of attachment aren't checked against measurements."], "members": [{"member": "e⁻ + ScOF → ScF⁻ + O", "ωB97M-V": 5.76, "PBE0-D3(BJ)": 5.74, "r²SCAN-D4": 6.15, "B2GP-PLYP-D3(BJ)": 5.99, "CCSD(T)": 5.9}, {"member": "e⁻ + YOF → YF⁻ + O", "ωB97M-V": 5.92, "PBE0-D3(BJ)": 5.78, "r²SCAN-D4": 6.0, "B2GP-PLYP-D3(BJ)": 6.04, "CCSD(T)": 5.78}, {"member": "e⁻ + LaOF → LaF⁻ + O", "note": "In the reference determinant of B2GP-PLYP-D3(BJ), LaF⁻ is a mixture of spins (⟨S²⟩ is 0.90, against 0.75 for a pure doublet), which makes B2GP-PLYP-D3(BJ) less sure.", "ωB97M-V": 6.62, "PBE0-D3(BJ)": 6.43, "r²SCAN-D4": 6.65, "B2GP-PLYP-D3(BJ)": 6.6, "CCSD(T)": 6.54}, {"member": "e⁻ + TiOF → TiF⁻ + O", "note": "CCSD(T) is unsure, since its triples move it by 0.65 eV for this value. In r²SCAN-D4, TiOF slid away from the electronic state that it started in.", "ωB97M-V": 5.74, "PBE0-D3(BJ)": 5.75, "r²SCAN-D4": 6.2, "B2GP-PLYP-D3(BJ)": 6.03, "CCSD(T)": 5.94}, {"member": "e⁻ + ZrOF → ZrF⁻ + O", "note": "In the reference determinant of B2GP-PLYP-D3(BJ), ZrF⁻ is a mixture of spins (⟨S²⟩ is 2.21, against 2.00 for a pure triplet), which makes B2GP-PLYP-D3(BJ) less sure.", "ωB97M-V": 6.74, "PBE0-D3(BJ)": 6.76, "r²SCAN-D4": 7.02, "B2GP-PLYP-D3(BJ)": 7.13, "CCSD(T)": 6.88}, {"member": "e⁻ + HfOF → HfF⁻ + O", "ωB97M-V": 7.06, "PBE0-D3(BJ)": 7.08, "r²SCAN-D4": 7.36, "B2GP-PLYP-D3(BJ)": 7.35, "CCSD(T)": 7.09}, {"member": "e⁻ + VOF → VF⁻ + O", "note": "CCSD(T) is unsure, since its triples move it by 0.78 eV for this value.", "ωB97M-V": 5.34, "PBE0-D3(BJ)": 5.39, "r²SCAN-D4": 5.77, "B2GP-PLYP-D3(BJ)": 5.73, "CCSD(T)": 5.63}, {"member": "e⁻ + NbOF → NbF⁻ + O", "note": "The methods disagree on the spin of NbF⁻: the sextet is lower in r²SCAN-D4, by up to 0.13 eV. The relaxed NbF⁻ is taken as the quartet in every method.", "ωB97M-V": 6.43, "PBE0-D3(BJ)": 6.53, "r²SCAN-D4": 6.85, "B2GP-PLYP-D3(BJ)": 6.83, "CCSD(T)": 6.57}, {"member": "e⁻ + TaOF → TaF⁻ + O", "note": "In ωB97M-V, TaOF is a mixture of spins (⟨S²⟩ is 0.41, against 0.00 for a pure singlet), and no energy is corrected for that.", "ωB97M-V": 7.12, "PBE0-D3(BJ)": 7.12, "r²SCAN-D4": 7.5, "B2GP-PLYP-D3(BJ)": 7.47, "CCSD(T)": 7.26}, {"member": "e⁻ + CrOF → CrF⁻ + O", "note": "ωB97M-V is 0.49 eV from CCSD(T) for this value, so the main value is unsure. CCSD(T) is unsure, since its triples move it by 0.86 eV for this value. Its own record has more doubts.", "ωB97M-V": 3.92, "PBE0-D3(BJ)": 4.07, "r²SCAN-D4": 4.71, "B2GP-PLYP-D3(BJ)": 3.99, "CCSD(T)": 4.41}, {"member": "e⁻ + MoOF → MoF⁻ + O", "note": "The methods disagree on the spin of MoF⁻: the septet is lower in r²SCAN-D4, by up to 0.07 eV. The relaxed MoF⁻ is taken as the quintet in every method.", "ωB97M-V": 5.44, "PBE0-D3(BJ)": 5.58, "r²SCAN-D4": 5.9, "B2GP-PLYP-D3(BJ)": 5.88, "CCSD(T)": 5.68}, {"member": "e⁻ + WOF → WF⁻ + O", "ωB97M-V": 6.27, "PBE0-D3(BJ)": 6.5, "r²SCAN-D4": 6.86, "B2GP-PLYP-D3(BJ)": 6.71, "CCSD(T)": 6.45}, {"member": "e⁻ + MnOF → MnF⁻ + O", "note": "In ωB97M-V, MnOF is a mixture of spins (⟨S²⟩ is 6.76, against 6.00 for a pure quintet), and no energy is corrected for that.", "ωB97M-V": 2.7, "PBE0-D3(BJ)": 2.93, "r²SCAN-D4": 3.34, "B2GP-PLYP-D3(BJ)": 2.62, "CCSD(T)": 2.75}, {"member": "e⁻ + ReOF → ReF⁻ + O", "note": "CCSD(T) is unsure, since its triples move it by 0.62 eV for this value.", "ωB97M-V": 5.29, "PBE0-D3(BJ)": 5.43, "r²SCAN-D4": 5.93, "B2GP-PLYP-D3(BJ)": 5.66, "CCSD(T)": 5.31}, {"member": "e⁻ + FeOF → FeF⁻ + O", "note": "ωB97M-V is 0.48 eV from CCSD(T) for this value, so the main value is unsure. The quartet of FeOF lies too close to its sextet to be sure of its spin.", "ωB97M-V": 2.7, "PBE0-D3(BJ)": 2.97, "r²SCAN-D4": 3.51, "B2GP-PLYP-D3(BJ)": 3.1, "CCSD(T)": 3.19}, {"member": "e⁻ + RuOF → RuF⁻ + O", "note": "The methods disagree on the spin of RuOF: the quartet is lower in r²SCAN-D4, by up to 0.03 eV. The relaxed RuOF is taken as the doublet in every method. CCSD(T) is unsure, since its triples move it by 0.86 eV for this value. Its own record has more doubts.", "ωB97M-V": 3.77, "PBE0-D3(BJ)": 3.64, "r²SCAN-D4": 3.91, "B2GP-PLYP-D3(BJ)": 4.03, "CCSD(T)": 3.85}, {"member": "e⁻ + OsOF → OsF⁻ + O", "note": "CCSD(T) is unsure, since its triples move it by 0.67 eV for this value.", "ωB97M-V": 4.29, "PBE0-D3(BJ)": 4.22, "r²SCAN-D4": 4.34, "B2GP-PLYP-D3(BJ)": 4.57, "CCSD(T)": 4.26}, {"member": "e⁻ + CoOF → CoF⁻ + O", "note": "ωB97M-V is 0.44 eV from CCSD(T) for this value, so the main value is unsure.", "ωB97M-V": 2.7, "PBE0-D3(BJ)": 2.9, "r²SCAN-D4": 3.48, "B2GP-PLYP-D3(BJ)": 3.2, "CCSD(T)": 3.14}, {"member": "e⁻ + RhOF → RhF⁻ + O", "note": "The methods disagree on the spin of RhF⁻: the doublet is lower in ωB97M-V, by up to 0.05 eV. The relaxed RhF⁻ is taken as the quartet in every method. CCSD(T) is unsure, since its triples move it by 0.61 eV for this value. Its own record has more doubts.", "ωB97M-V": 2.85, "PBE0-D3(BJ)": 2.83, "r²SCAN-D4": 3.1, "B2GP-PLYP-D3(BJ)": 3.07, "CCSD(T)": 2.95}, {"member": "e⁻ + IrOF → IrF⁻ + O", "note": "CCSD(T) is unsure, since its triples move it by 0.78 eV for this value.", "ωB97M-V": 3.89, "PBE0-D3(BJ)": 3.9, "r²SCAN-D4": 4.26, "B2GP-PLYP-D3(BJ)": 4.41, "CCSD(T)": 4.22}, {"member": "e⁻ + NiOF → NiF⁻ + O", "note": "The methods disagree on the spin of NiF⁻: the singlet is lower in B2GP-PLYP-D3(BJ), by up to 0.20 eV. The relaxed NiF⁻ is taken as the triplet in every method. ωB97M-V is 0.52 eV from CCSD(T) for this value, so the main value is unsure. Its own record has more doubts.", "ωB97M-V": 2.24, "PBE0-D3(BJ)": 2.45, "r²SCAN-D4": 2.98, "B2GP-PLYP-D3(BJ)": 2.97, "CCSD(T)": 2.76}, {"member": "e⁻ + PtOF → PtF⁻ + O", "note": "The methods disagree on the spin of PtOF: the doublet is lower in r²SCAN-D4, by up to 0.22 eV. The relaxed PtOF is taken as the quartet in every method.", "ωB97M-V": 2.04, "PBE0-D3(BJ)": 2.16, "r²SCAN-D4": 2.4, "B2GP-PLYP-D3(BJ)": 1.95, "CCSD(T)": 1.85}, {"member": "e⁻ + InOF → InF⁻ + O", "ωB97M-V": 1.7, "PBE0-D3(BJ)": 1.6, "r²SCAN-D4": 1.86, "B2GP-PLYP-D3(BJ)": 1.81, "CCSD(T)": 1.83}, {"member": "e⁻ + FCO → CF⁻ + O", "ωB97M-V": 6.4, "PBE0-D3(BJ)": 6.4, "r²SCAN-D4": 6.42, "B2GP-PLYP-D3(BJ)": 6.41, "CCSD(T)": 6.38}, {"member": "e⁻ + SiOF → SiF⁻ + O", "ωB97M-V": 4.85, "PBE0-D3(BJ)": 4.6, "r²SCAN-D4": 4.87, "B2GP-PLYP-D3(BJ)": 4.88, "CCSD(T)": 4.79}, {"member": "e⁻ + GeOF → GeF⁻ + O", "ωB97M-V": 3.03, "PBE0-D3(BJ)": 2.93, "r²SCAN-D4": 3.15, "B2GP-PLYP-D3(BJ)": 2.9, "CCSD(T)": 3.06}, {"member": "e⁻ + SnOF → SnF⁻ + O", "ωB97M-V": 2.39, "PBE0-D3(BJ)": 2.25, "r²SCAN-D4": 2.39, "B2GP-PLYP-D3(BJ)": 2.31, "CCSD(T)": 2.29}, {"member": "e⁻ + PbOF → PbF⁻ + O", "ωB97M-V": 1.77, "PBE0-D3(BJ)": 1.69, "r²SCAN-D4": 1.82, "B2GP-PLYP-D3(BJ)": 1.71, "CCSD(T)": 1.7}, {"member": "e⁻ + FNO → NF⁻ + O", "ωB97M-V": 5.53, "PBE0-D3(BJ)": 5.52, "r²SCAN-D4": 5.65, "B2GP-PLYP-D3(BJ)": 5.46, "CCSD(T)": 5.53}, {"member": "e⁻ + AsOF → AsF⁻ + O", "ωB97M-V": 4.44, "PBE0-D3(BJ)": 4.33, "r²SCAN-D4": 4.55, "B2GP-PLYP-D3(BJ)": 4.57, "CCSD(T)": 4.59}, {"member": "e⁻ + SbOF → SbF⁻ + O", "ωB97M-V": 3.27, "PBE0-D3(BJ)": 3.23, "r²SCAN-D4": 3.5, "B2GP-PLYP-D3(BJ)": 3.53, "CCSD(T)": 3.51}, {"member": "e⁻ + BiOF → BiF⁻ + O", "ωB97M-V": 2.0, "PBE0-D3(BJ)": 2.03, "r²SCAN-D4": 2.32, "B2GP-PLYP-D3(BJ)": 2.36, "CCSD(T)": 2.32}, {"member": "e⁻ + SOF → SF⁻ + O", "ωB97M-V": 3.13, "PBE0-D3(BJ)": 3.26, "r²SCAN-D4": 3.48, "B2GP-PLYP-D3(BJ)": 3.12, "CCSD(T)": 3.06}, {"member": "e⁻ + SeOF → SeF⁻ + O", "ωB97M-V": 2.05, "PBE0-D3(BJ)": 2.18, "r²SCAN-D4": 2.44, "B2GP-PLYP-D3(BJ)": 2.11, "CCSD(T)": 2.1}, {"member": "e⁻ + TeOF → TeF⁻ + O", "ωB97M-V": 1.64, "PBE0-D3(BJ)": 1.76, "r²SCAN-D4": 2.08, "B2GP-PLYP-D3(BJ)": 1.78, "CCSD(T)": 1.8}, {"member": "e⁻ + ClOF → ClF⁻ + O", "ωB97M-V": -0.69, "PBE0-D3(BJ)": -0.7, "r²SCAN-D4": -0.63, "B2GP-PLYP-D3(BJ)": -0.8, "CCSD(T)": -0.62}], "agreement": {"margin": 0.05, "all methods": {"on_each_member's_sign": {"agree": 36, "disagree": 0}, "on_each_pair's_order": {"agree": 577, "disagree": 30, "too_close_to_tell": 23}}, "PBE0-D3(BJ) against ωB97M-V": {"on_each_member's_sign": {"agree": 36, "disagree": 0}, "on_each_pair's_order": {"agree": 601, "disagree": 10, "too_close_to_tell": 19}, "mean_difference": 0.025, "mean_absolute_difference_as_percent_of_the_mean_size": 2.5, "mean_absolute_difference_in_changes_between_members_as_percent_of_their_mean_size": 6.6}, "r²SCAN-D4 against ωB97M-V": {"on_each_member's_sign": {"agree": 36, "disagree": 0}, "on_each_pair's_order": {"agree": 590, "disagree": 19, "too_close_to_tell": 21}, "mean_difference": 0.327, "mean_absolute_difference_as_percent_of_the_mean_size": 8.0, "mean_absolute_difference_in_changes_between_members_as_percent_of_their_mean_size": 12.4}, "B2GP-PLYP-D3(BJ) against ωB97M-V": {"on_each_member's_sign": {"agree": 36, "disagree": 0}, "on_each_pair's_order": {"agree": 595, "disagree": 16, "too_close_to_tell": 19}, "mean_difference": 0.198, "mean_absolute_difference_as_percent_of_the_mean_size": 5.7, "mean_absolute_difference_in_changes_between_members_as_percent_of_their_mean_size": 11.2}, "CCSD(T) against ωB97M-V": {"on_each_member's_sign": {"agree": 36, "disagree": 0}, "on_each_pair's_order": {"agree": 596, "disagree": 15, "too_close_to_tell": 19}, "mean_difference": 0.122, "mean_absolute_difference_as_percent_of_the_mean_size": 4.0, "mean_absolute_difference_in_changes_between_members_as_percent_of_their_mean_size": 9.1}}}]}